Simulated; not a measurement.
{"formula": "La3Sc2Zn3", "space_group": "Immm", "property": "relaxed structure and formation energy", "method": {"name": "r²SCAN", "program": "dft", "known_error": "On alloys and other crystals with few anions or none in our tests, it missed measured formation enthalpies by 0.05 eV per atom and volumes by 1.5% on average. Its competing phases and elements may have used any of our builds. Put on one zero, their energies agreed within 0.13 meV per atom in nine of ten, but about one magnetic run in fifty ended in another state."}, "notes": ["A learned potential took the relaxation's first steps, and DFT finished it. No distortion of lower symmetry was looked for, except any that an order of spins or orbitals brings, so the crystal may be unstable against one.", "The hull is built from a list of measured and predicted phases of these elements, in the same method. Most of those were relaxed by a learned potential and then loosely by DFT, which in a few left the potential's cell as it was.", "In our tests the cohesive energies of 22 transition metals missed by 0.4 eV per atom on average, and a compound carries its elements' errors in proportion.", "The states at the Fermi level are averaged over about 0.1 eV.", "A label such as La1 counts that element's sites, in the structure's order.", "The formation energy is relative to double hcp La, hcp Sc (ferromagnetic in r²SCAN, unlike the real metal; the moments lower that metal by about 40 meV per Sc atom) and hcp Zn.", "Our list of phases has no other structure of this formula, so none was compared."], "caution": "Some of these results are doubtful; see the notes after them.", "values": {"formation_energy_eV_per_atom": -0.228, "energy_above_hull_meV_per_atom": 67, "cohesive_energy_eV_per_atom": 3.26, "band_gap_eV": 0.0, "states_at_fermi_level_per_eV_per_atom": 0.96, "unenhanced_sommerfeld_coefficient_mJ_per_K2_per_mol_of_atoms": 2.26, "density_g_per_cm3": 5.64, "volume_Å3_per_atom": 25.86, "magnetic_order": "antiferromagnetic", "kind_of_order_is_decided_in_this_method": false, "net_moment_μB_per_formula_unit": 0.0, "dimensions_of_bonding": 3, "is_polar": false, "nearest_neighbours_Å": {"Sc–Zn": 2.81, "La–Zn": 3.19}, "neighbours": {"La1": "8 Zn (4 at 3.22 and 4 at 3.39 Å) and 6 La (2 at 3.61 and 4 at 3.74 Å)", "La2": "6 Zn (2 at 3.19 and 4 at 3.23 Å), 4 Sc (2 at 3.57 and 2 at 3.59 Å) and 4 La (2 at 3.61 and 2 at 3.74 Å)", "Sc": "2 Zn at 2.81 Å (80° apart), 6 Sc (4 at 3.29 and 2 at 3.61 Å) and 4 La (2 at 3.57 and 2 at 3.59 Å)", "Zn1": "8 La (4 at 3.19 and 4 at 3.22 Å)", "Zn2": "2 Sc at 2.81 Å (80° apart) and 6 La (4 at 3.23 and 2 at 3.39 Å)"}, "shortest_distances_of_other_pairs_Å": {"Zn–Zn": 3.61}, "lowest_mixture_of_other_formulas": [{"formula": "ScZn", "space_group": "Pm-3m", "share_of_atoms": 0.5, "formation_energy_eV_per_atom": -0.407, "structure_is_from": "the Materials Project"}, {"formula": "La2Zn", "space_group": "I4/mmm", "share_of_atoms": 0.375, "formation_energy_eV_per_atom": -0.242, "structure_is_by_analogy": true}, {"formula": "La", "share_of_atoms": 0.125}], "energy_above_that_mixture_meV_per_atom": 67}, "structure": {"cell": {"a": 3.612, "b": 5.338, "c": 21.46}, "sites": [["La", "2a", 0, 0, 0], ["La", "4j", 0.5, 0, 0.3777], ["Sc", "4i", 0, 0, 0.2343], ["Zn", "2c", 0.5, 0.5, 0], ["Zn", "4j", 0.5, 0, 0.1339]], "relaxed_in": "r²SCAN", "before_relaxation": {"source": "a calculated one from the Alexandria database", "space_group": "Immm", "cell": {"a": 3.625, "b": 5.32, "c": 21.463}, "sites": [["La", "2a", 0, 0, 0], ["La", "4j", 0.5, 0, 0.377], ["Sc", "4i", 0, 0, 0.2346], ["Zn", "2c", 0.5, 0.5, 0], ["Zn", "4j", 0.5, 0, 0.1323]]}}, "notes_on_the_results": {"notes": ["The magnetic order is undecided, since the lowest states are too close to rank with confidence. DFT often gives a metal weak moments that the real one lacks, so this one's may not be real."]}, "run_times": {"relaxation_and_ground_state": ["The learned potential PET-MAD, first guess at the structure, which DFT may not use (8 atoms): 16 s on 4 vCPUs (AMD EPYC).", "r²SCAN single point, 7 runs (8 atoms): from 12 s (160 k-points, light settings) to 95 s (160 k-points, spin-polarised, light settings) on 4 vCPUs (AMD EPYC), summing to 4.9 min.", "r²SCAN single point, 12 runs (spin-polarised): from 14 s (16 atoms, 80 k-points, light settings) to 2.4 min (16 atoms, 240 k-points) on 16 vCPUs, summing to 7.1 min.", "r²SCAN relaxation (8 atoms, 192 k-points, spin-polarised, 5 steps): 27 s on 16 vCPUs (AMD EPYC).", "r²SCAN single point with band energies (16 atoms, 240 k-points, bands at 138 k-points, spin-polarised): 1.9 min on 16 vCPUs (AMD EPYC).", "Together these used 2.9 vCPU-hours."]}}